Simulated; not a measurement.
{"formula": "NiRh4ZnAl2", "space_group": "P4/mmm", "property": "magnetocrystalline anisotropy and orbital moments", "method": {"name": "r²SCAN with spin–orbit coupling, in the projected form, by second variation, summed by tetrahedra", "program": "dft", "known_error": "On 20 ferromagnetic metals in our tests, given their measured structures and orders, it had the measured easy direction for 16 and the anisotropy constant within a factor of two for 10, but another order can reverse its sign. r²SCAN has no unique form for spins that can tilt. On 60 random magnets with small cells, in the DFT code but with smearing, older PAW data and coarser k-meshes, the spin–orbit part in its multicollinear form, which we trust less, differed from the projected form's by a median of 21%, and had the other sign for 6. In the projected form, second variation came within 10% of self-consistent runs for 56 of the 58 of those that had both."}, "notes": ["The anisotropy is for 0 K, and includes the dipolar energy. We haven't tested the orbital moments against measurements.", "The remaining notes are on the crystal's structure and ground state.", "r²SCAN can give a metal moments that are too large, or that the real one lacks, and can choose the wrong order."], "structure": {"cell": {"a": 4.194, "c": 5.934}, "sites": [["Ni", "1a", 0, 0, 0], ["Rh", "4i", 0, 0.5, 0.2465], ["Zn", "1d", 0.5, 0.5, 0.5], ["Al", "1b", 0, 0, 0.5], ["Al", "1c", 0.5, 0.5, 0]], "relaxed_in": "r²SCAN", "starting_structure": "a calculated one from the Open Quantum Materials Database"}, "values": {"anisotropy_constant_MJ_per_m3": -0.22, "anisotropy_energy_meV_per_magnetic_atom": -0.15, "easy_plane_at_right_angles_to": "c", "direction_is_clear_of_the_k_point_error": true, "field_that_turns_it_out_of_the_plane_T": 2.2, "spin_magnetisation_T": 0.26, "orbital_moments_μB": {"spins along c": {"Ni": 0.088, "Rh": 0.017}, "spins along a": {"Ni": 0.095, "Rh": 0.015}}}, "ground_state": {"method": "r²SCAN", "program": "dft", "energy_above_hull_meV_per_atom": 24, "magnetic_order": "ferromagnetic"}, "notes_on_the_results": {"notes": ["Spin–orbit coupling is added to the collinear state by second variation. In r²SCAN the spin moments within atomic spheres are Ni 1.20, Rh 0.33 μB. The magnetic atoms are taken to be those of Ni.", "The spins lie in the plane at right angles to c. Along c they cost 0.145 meV per magnetic atom more, so K = −0.223 MJ/m³, to within about 0.053 from the k-points and how they are summed.", "In meV per magnetic atom, the energy along a less that along c is made of −0.075 from spin–orbit coupling in second variation with smearing, −0.069 from removing the smearing and −0.002 from the dipolar fields between the atoms (without a sample's shape). Half the change in each element's spin–orbit energy is Ni +0.000, Rh −0.062, Zn −0.004, Al +0.000. That splits what two elements cause together equally between them, and would add up to the first part if second order were exact. The shares leave out what removing the smearing adds, so they are at best a rough guide to which element causes the anisotropy.", "Orbital moments are means over a site's atoms, projected on orthogonalised (Löwdin) atomic orbitals, in second variation, and positive where parallel to the atom's spin.", "As a magnet it has no easy axis, and so no magnetic hardness.", "The dipolar part is summed over the spin density of the run without spin–orbit coupling. It leaves out each atom's field on itself, taking an atom to be all the points that lie nearest to it.", "In its projected form, r²SCAN sees the spin density only along the direction that is being tested, so a tilt of the spins away from that direction has no exchange field.", "The finest k-mesh has 15,309 points. The directions' energies are summed on it by tetrahedra, which have no smearing but converge more slowly with the k-mesh. The density, the spin and orbital moments and the elements' shares have a Gaussian smearing of 0.1 eV. The PAW data and the cutoff, of 528 eV, are the defaults of the DFT code."]}, "run_times": {"this_property": ["r²SCAN single point (8 atoms, 567 k-points, spin-polarised): 40 s on 4 vCPUs (Intel Xeon).", "NumPy and SciPy, dipolar sum over the spin density: 7 s on 4 vCPUs (Intel Xeon).", "r²SCAN single point with force-theorem magnetic anisotropy, continued from the converged state, 2 runs (8 atoms, 567 k-points, spin-polarised): 6.4 min (4,536-point k-mesh for the non-self-consistent bands) and 9.8 min (15,309-point k-mesh for the non-self-consistent bands) on 4 vCPUs (Intel Xeon).", "Together these used 68 vCPU-minutes."]}}